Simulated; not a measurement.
{"formula": "AlPO4", "space_group": "R-3", "property": "orbital make-up of the electronic states", "method": {"name": "r²SCAN, with Löwdin's projections of the states", "program": "our DFT code", "known_error": "In our tests on 61 crystals, our DFT code and VASP agreed within 0.05 eV on a centre and 1 point on a share nine times in ten, but another choice of orbitals often changes a share by 10 to 60% of itself, and typically moves a centre by 0.1 eV, or by 0.3 for an early metal's d and 0.7 for a metal's p."}, "notes": ["Our DFT code projects the states on free atoms' orbitals, made orthogonal by Löwdin's method, and our own script averages over energy, so counts and shares are approximate.", "A shell's centre is the mean energy of the middle 80% of its filled states, over all its element's atoms, and its marks are the means around their 10% and 90% points. Its count includes its share of the bonds, so a formally empty shell has one too.", "What a shell has below the lowest energy that is counted, as in the 2s bands of N, O and F, is left out, so its count can be short.", "Energies are from the valence-band top, and states are counted down to −12 eV. A shell may have gaps between its marks, so its centre is a mean and needn't be a level. Weight in a distant band can pull a mark far out, and the centre too.", "The shares of the highest filled and the lowest empty state are means over any states that are degenerate with them. Those within 0.3 eV can differ, since a flatter band nearby can outweigh that state.", "The remaining notes are on the crystal's structure and ground state.", "The gap in r²SCAN is typically 20 to 30% too narrow, by our tests."], "caution": "Some of these results are doubtful; see the notes after them.", "values": {"filled_shells": {"Al 3p": {"electrons_per_atom": 0.7, "centre_eV": -4.29, "lower_mark_eV": -7.4, "upper_mark_eV": -1.3}, "P 3p": {"electrons_per_atom": 1.1, "centre_eV": -5.09, "lower_mark_eV": -6.5, "upper_mark_eV": -2.2}, "O 2p": {"electrons_per_atom": 5.1, "centre_eV": -2.6, "lower_mark_eV": -6.6, "upper_mark_eV": -0.3}}, "shares_within_0.3_eV_of_the_valence_band_top_percent": {"O 2p": 98, "Al 3p": 1, "the rest": 1}, "shares_within_0.3_eV_of_the_conduction_band_bottom_percent": {"Al 3p": 7, "O 2p": 3, "P 3p": 1, "the rest": 89}, "shares_of_the_highest_filled_state_percent": {"O 2p": 99, "the rest": 1}, "shares_of_the_lowest_empty_state_percent": {"O 2p": 2, "the rest": 98}}, "structure": {"cell": {"a": 20.885, "c": 5.011}, "sites": [["Al", "18f", 0.0493, 0.2479, 0.3056], ["P", "18f", 0.0505, 0.8049, 0.2091], ["O", "18f", 0.0095, 0.5847, 0.9859], ["O", "18f", 0.0119, 0.2037, 0.608], ["O", "18f", 0.0209, 0.7791, 0.9282], ["O", "18f", 0.1086, 0.5559, 0.8633]], "relaxed_in": "r²SCAN", "starting_structure": "a calculated one from the Materials Project"}, "ground_state": {"method": "r²SCAN", "program": "our DFT code", "energy_above_hull_meV_per_atom": 15, "magnetic_order": "none"}, "notes_on_the_results": {"notes": ["The rest of the states lies in shells that aren't named, such as most elements' outer s, or in no orbital, as between the atoms. At the conduction-band bottom it is so large that the named shells are a poor description.", "The remaining notes are on the crystal's structure and ground state.", "The crystal lies 15 meV per atom above another structure of this formula, a measured one (COD 9010367) in space group P3_121."]}, "run_times": {"this_property": ["Our DFT code, r²SCAN single point with density of states (36 atoms, 5×5×5 k-mesh, 12×12×12 k-mesh for the density of states): 3.1 min on 16 vCPUs (AMD EPYC)."]}}